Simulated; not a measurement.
{"formula": "Ca3Ni2V3O12", "space_group": "I-42d", "property": "magnetic ordering temperature, exchange couplings and magnons", "method": {"name": "r²SCAN linear response, with a classical Monte Carlo", "program": "The DFT code and UppASD 6.0.2"}, "notes": ["These values belong to the calculated collinear order, which may well not be the real one, and another order would have others.", "The spins are turned slightly, with all the electrons free to relax, and the energy is mapped on E = −Σ J e·e over pairs of unit vectors, so a positive J favours parallel spins.", "In a ferrimagnet the Curie–Weiss temperature describes only the susceptibility far above the transition, and says little about the transition itself.", "The magnons are from linear spin-wave theory without anisotropy.", "The response leaves out the U with which the crystal was relaxed.", "The Curie–Weiss temperature is much rougher than an ordering temperature, and can have the wrong sign where couplings compete.", "A coupling's neighbours are the number of such pairs that an atom of its first site has, on average.", "An element's sites are numbered as they come in the structure.", "The remaining notes are on the crystal's structure and ground state.", "In our tests on oxides, the gap in r²SCAN with a U missed measured ones by 0.5 eV on average, and was about as often too wide as too narrow.", "r²SCAN+U can choose the wrong magnetic order, or give one to a crystal that really has none.", "With a U, an order of the d orbitals can distort a crystal far more than it really does."], "caution": "Some of these results are doubtful; see the notes after them.", "structure": {"cell": {"a": 12.404, "c": 12.338}, "sites": [["Ca", "8c", 0, 0, 0.2481], ["Ca", "8d", 0.1259, 0.25, 0.125], ["Ca", "8d", 0.6267, 0.25, 0.125], ["Ni", "16e", 0.0052, 0.2471, 0.3686], ["V", "4a", 0, 0, 0], ["V", "4b", 0, 0, 0.5], ["V", "8d", 0.3763, 0.25, 0.125], ["V", "8d", 0.8756, 0.25, 0.125], ["O", "16e", 0.0301, 0.6908, 0.0321], ["O", "16e", 0.0368, 0.2017, 0.7225], ["O", "16e", 0.0468, 0.5982, 0.3359], ["O", "16e", 0.0559, 0.0918, 0.4124], ["O", "16e", 0.1519, 0.7092, 0.8277], ["O", "16e", 0.1575, 0.2197, 0.9326]], "relaxed_in": "r²SCAN+U (U = 2.4 eV on Ni and 1 eV on V)", "starting_structure": "a calculated one from the Materials Project"}, "values": {"curie_temperature_K": 97, "mean_field_temperature_K": 225, "curie_weiss_temperature_K": -94, "model_keeps_the_order": true, "magnon_bandwidth_meV": 219, "spin_wave_stiffness_meV_Å2": 132, "exchange_stiffness_pJ_per_m": 0.67, "mean_spins_with_what_they_induce_μB": {"Ni": 1.86, "V4": 0.72}, "chief_couplings": [{"pair": "Ni–V4", "distance_Å": 3.41, "neighbours": 1, "spins": "opposed", "J_meV": -21.4}, {"pair": "Ni–V4", "distance_Å": 3.43, "neighbours": 1, "spins": "opposed", "J_meV": -18.5}, {"pair": "Ni–Ni", "distance_Å": 5.32, "neighbours": 2, "spins": "parallel", "J_meV": 1.5}, {"pair": "Ni–Ni", "distance_Å": 5.36, "neighbours": 2, "spins": "parallel", "J_meV": 1.6}, {"pair": "Ni–Ni", "distance_Å": 5.36, "neighbours": 2, "spins": "parallel", "J_meV": -0.5}]}, "ground_state": {"method": "r²SCAN+U", "program": "dft", "energy_above_hull_meV_per_atom": 0, "magnetic_order": "ferrimagnetic", "kind_of_order_is_decided_in_this_method": false}, "notes_on_the_results": {"notes": ["In this calculation it is an insulator, with a gap of 0.34 eV. That is judged on a k-mesh, between whose points so narrow a gap may close.", "All of one atom's couplings add up to: Ni +44.0, V4 +78.9 meV. In such a sum each counts as positive where it favours this order. The model fades them out between 7 and 14 Å, and each sum is of the faded ones, though the chief couplings are given whole. In the model, parallel spins lie 53 meV per spin above this order, with the structure held.", "In the model this order is stable against every small turn, so no spiral, canting or other order lies lower.", "The response is on a k-mesh of 27 points, with a smearing of 0.05 eV.", "With the same couplings, quantum spins that all had one S would have mean-field and Curie–Weiss temperatures (S + 1)/S times as large as these classical ones. But the model's moments differ in size, and if the real spins do too, no such factor holds.", "For Cr, Mn, Fe and Ni, r²SCAN's couplings are usually too strong (judging by Alaei et al., arXiv:2504.15764). Classical spins order too low, which partly hides that in the temperature.", "The remaining notes are on the crystal's structure and ground state.", "The crystal's relaxation began in space group Ia-3d with 80 atoms in the primitive cell, and didn't keep that symmetry.", "The lowest calculated mixture of competing phases rests on the fitted energy of Ni, with which that metal's compounds are usually off by 0.1 eV for each of its atoms, and seldom by over 0.3. Alloys and other metal-rich compounds of Ni are left out in r²SCAN+U, and one of them might lower the mixture.", "The magnetic order is undecided, since the states that were compared may fill their orbitals differently.", "Against the structure on which the magnetic orders were first compared, the lowest one's relaxation shifts atoms by up to 0.11 Å."]}, "run_times": {"this_property": ["r²SCAN single point (80 atoms, 3×3×3 k-mesh, spin-polarised, light settings): 68 s on 16 vCPUs (AMD EPYC).", "r²SCAN single point with exchange couplings (80 atoms, 3×3×3 k-mesh, spin-polarised): 15 min on 16 vCPUs (Intel Xeon).", "UppASD, classical Heisenberg Monte Carlo temperature scan with the model's ground state and spin waves (12 spins and 932 couplings per cell, supercells of some thousands of spins): 95 s on 2 vCPUs (AMD EPYC).", "Together these used 4.4 vCPU-hours."]}}